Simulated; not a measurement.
{"film": "amorphous In–Ga oxide (In:Ga = 2:1)", "defect": "one H in an oxygen vacancy", "method": "Plane-wave PAW DFT in VASP 6.6.1, with the potentials In_d, Ga_d_GW, Zn, O and H, at 450 eV, in a periodic amorphous cell of about 72 metal atoms, made self-consistent at the one k-point (¼, ¼, ¼). Each run begins with a rough one in PBEsol, which in a charged cell gives a BRMIX warning, as it starts from neutral atoms. Every run is a single point at a structure that r²SCAN relaxed in our DFT code, in a cell that a learned potential had quenched. A defect's structure is a minimum from a search about one site. It needn't be the lowest there, nor its charge the stable one. The cell has one defect for about 100 O, and a uniform background cancels any charge. Its O are matched to the perfect film's by the least movement, which also names any vacant site, and a distance from the defect is from the nearest of that site and its H. r²SCAN and LAK are meta-GGAs, and HSE06 is a screened hybrid. A hyperfine coupling, as ESR or ENDOR sees it, is between the cell's one unpaired electron and a nucleus, with the atoms at rest, scalar relativity and no spin–orbit coupling. It has an isotropic (Fermi contact) part and a dipolar one, and its principal values include both. The core's polarisation is included for O, and left out for the metals. The nuclear g-factors are 5.586 for ¹H, −0.758 for ¹⁷O, 1.231 for ¹¹⁵In, 1.344 for ⁶⁹Ga and 0.350 for ⁶⁷Zn, from PySCF's table. An atom's spin is that within its own sphere, so the atoms' spins add up to less than one, and H's small sphere holds only about 37% of a neutral H atom's. The spread is the share of the atoms over which the spin lies, by the participation ratio of their spins' sizes. The pattern's standard deviation is that in field of all the ESR lines together, resolved splittings included, from the couplings of all the cell's In, Ga and H, taken as those isotopes, over all directions, at a g of 2 and in a much greater field. It isn't one line's width, and where one nucleus gives most of it, ESR may see separate lines. In, Ga and Zn count as bonded to O within 2.65, 2.35 and 2.5 Å, and to H within 2.45, 2.2 and 2.25, and H to O within 1.3.", "film's_making": "The film is modelled by 8 cubic, periodic and stoichiometric cells of 180 atoms, with no surface and no hydrogen of their own. A learned potential cooled each from a melt, at 10 K/ps from 1,900 to 700 K, at no pressure. r²SCAN relaxed the cells to zero pressure, though a cube keeps a shear stress of about 1 GPa, and aged them: it put a vacancy (neutral, and +2) or a proton at each O, or a hydride beside each metal atom, relaxed, undid that and relaxed again, and kept any form that was over 0.04 eV lower with no O–O or metal–metal bond. A wider search can still find lower ones. A sputtered or ALD film isn't made so, and its structure may differ.", "known_errors": "Such a form is almost never the stable one, and many sites have none. Of about 2,100, 99% lay over the mean of the two neighbouring charges in HSE06, and a neutral H atom by 1.7 to 3.2 eV. In eight small radicals in r²SCAN, each element's largest principal values were on average within 3% of those of PySCF with all electrons. In another, whose spin lies in a p orbital of O, r²SCAN's isotropic part there was 50% too large, and HSE06's 4%. At a Zn with spin in its d shell, the core's term that is left out can exceed the isotropic coupling. In six defects' cells in r²SCAN, four k-points moved the largest isotropic coupling by at most 3%, though in three the gap closed, so a larger cell, which wasn't tried, might not hold the electron so. LAK's and HSE06's values are at r²SCAN's structure, and would differ at their own. No second code has repeated a film.", "lab_check": "Against the largest principal values at ten nuclei, of interstitial Zn in ZnSe, H in CaF₂, muonium in MgO and the radicals ZnH, GaO and InO, HSE06's median miss was 5%, with eight within 30%, which passes our bars of 15% and three quarters. r²SCAN's was 5%, and LAK's 6%. But the only Ga and In among them, in GaO and InO, were 46 and 68% too small in HSE06, 30 and 44% in r²SCAN, and 10 and 12% in LAK. We found no measured coupling of a vacancy, or in a film.", "series": "Hyperfine couplings: single H atoms in oxygen vacancies in amorphous In–Ga oxide (In:Ga = 2:1)", "cell": {"name": "cell 8, site 99", "atoms_with_no_defect": "In48 Ga24 O108", "side_Å": 13.11, "film's_density_g/cm³": 6.44}, "charge": "0", "hydrogen_is": "H on metal", "metals_about_the_vacant_site_in_the_perfect_film": "In2Ga2", "atoms_within_4_Å_of_the_defect_or_described_below,_by_their_numbers_in_this_cell,_xyz_in_Å": "the vacant site: -0.58 -0.20 -0.44; H 179: 0.00 0.00 0.00; Ga 62: 0.86 -1.15 0.73; In 28: -1.97 -0.10 0.63; O 127: -0.12 1.98 -1.45; In 27: -1.66 -1.73 -2.02; O 120: -0.09 -0.55 -2.88; O 94: 2.18 0.70 -1.07; O 173: -0.62 -2.24 1.20; O 78: 1.02 -0.51 2.51; In 16: -0.82 2.71 0.32; O 174: -1.29 1.23 2.24; Ga 60: 1.02 0.94 -2.55; O 176: 0.99 2.42 1.32; O 86: -2.78 1.77 -0.22; O 140: 2.28 -1.90 -0.10; Ga 48: 2.33 2.09 0.09; O 111: -0.30 -3.32 -1.63; Ga 51: 0.48 1.51 3.01; O 119: -2.89 -2.93 -0.58; O 117: -3.51 -0.65 1.75; O 122: -3.01 -0.70 -3.21; In 2: -3.91 0.70 -1.85; In 33: 3.41 -0.82 -1.80; In 36: -6.42 -1.53 -1.50", "about_this_form": ["A wider search in r²SCAN has since found a lower form at this site and charge.", "This form is a separate and much higher structure, and not the next lower charge's form with one electron fewer.", "In r²SCAN this form's highest filled level lies over the conduction edge or within 0.3 eV of it, so in a larger cell the band may take its electrons."], "electrons": "one more than O²⁻, OH⁻, H⁻ and H₂ need", "spin's_spread": {"r²SCAN": 0.051, "LAK": 0.049, "HSE06": 0.044}, "atom_with_the_most_spin_in_its_sphere": {"r²SCAN": "In 28", "LAK": "In 28", "HSE06": "In 28"}, "nuclei,_which_are_any_H_and_the_atoms_with_the_most_spin_or_contact_density": [{"nucleus": "¹H of atom 179", "neighbours_(and_how_many_O_each_metal_has)": "Ga at 1.61 Å (3 O), In at 2.07 Å (4 O); nearest O at 2.46 and 2.53 Å", "spin_in_s,_p_and_d": {"r²SCAN": "0.027 0.002 0.000", "LAK": "0.024 0.002 0.000", "HSE06": "0.026 0.002 0.000"}, "isotropic_coupling_MHz": {"r²SCAN": 108, "LAK": 96, "HSE06": 101}, "principal_values_MHz": {"r²SCAN": [101, 104, 119], "LAK": [89, 92, 107], "HSE06": [94, 97, 112]}}, {"nucleus": "¹¹⁵In of atom 28", "neighbours": "O at 1.99, 2.20, 2.21 and 2.59 Å; H at 2.07 Å; nearest metal Ga at 3.02 Å", "from_the_defect_Å": 1.75, "in_the_perfect_film": "O at 2.08, 2.08, 2.20, 2.24, 2.33, 2.37 and 2.38 Å; nearest metal Ga at 2.99 Å", "moved_from_there_Å": 3.46, "spin_in_s,_p_and_d": {"r²SCAN": "0.100 0.069 0.008", "LAK": "0.106 0.078 0.006", "HSE06": "0.117 0.070 0.010"}, "isotropic_coupling_MHz": {"r²SCAN": 3169, "LAK": 3169, "HSE06": 3315}, "principal_values_MHz": {"r²SCAN": [3092, 3096, 3319], "LAK": [3085, 3088, 3333], "HSE06": [3233, 3236, 3475]}}, {"nucleus": "¹¹⁵In of atom 27", "neighbours": "O at 2.07, 2.12, 2.15, 2.24 and 2.36 Å; nearest metal Ga at 2.97 Å", "from_the_defect_Å": 2.45, "in_the_perfect_film": "O at 2.04, 2.13, 2.17, 2.18, 2.20 and 2.38 Å; nearest metal Ga at 3.04 Å", "moved_from_there_Å": 0.25, "spin_in_s,_p_and_d": {"r²SCAN": "0.037 0.043 0.013", "LAK": "0.036 0.049 0.013", "HSE06": "0.041 0.045 0.013"}, "isotropic_coupling_MHz": {"r²SCAN": 1102, "LAK": 1065, "HSE06": 1130}, "principal_values_MHz": {"r²SCAN": [1048, 1050, 1209], "LAK": [1004, 1006, 1184], "HSE06": [1072, 1074, 1244]}}, {"nucleus": "¹⁷O of atom 119", "neighbours_(and_how_many_O_each_metal_has)": "Ga at 1.89 Å (5 O), In at 2.18 Å (6 O), In at 2.24 Å (5 O), In at 2.26 Å (6 O)", "from_the_defect_Å": 3.58, "in_the_perfect_film": "Ga at 1.87 Å (5 O), In at 2.17 Å (6 O), In at 2.28 Å (6 O), In at 2.41 Å (6 O)", "moved_from_there_Å": 0.23, "spin_in_s,_p_and_d": {"r²SCAN": "0.005 0.047 0.000", "LAK": "0.005 0.049 0.000", "HSE06": "0.006 0.046 0.000"}, "isotropic_coupling_MHz": {"r²SCAN": -47.1, "LAK": -49.6, "HSE06": -47.5}, "principal_values_MHz": {"r²SCAN": [-37.8, -37.9, -65.5], "LAK": [-40.4, -40.5, -67.9], "HSE06": [-38.0, -38.3, -66.3]}}, {"nucleus": "⁶⁹Ga of atom 62", "neighbours": "O at 1.81, 1.89 and 1.90 Å; H at 1.61 Å; nearest metal In at 3.02 Å", "from_the_defect_Å": 1.61, "in_the_perfect_film": "O at 1.82, 1.85, 1.85 and 1.91 Å; nearest metal In at 3.08 Å", "moved_from_there_Å": 0.34, "spin_in_s,_p_and_d": {"r²SCAN": "0.017 0.029 0.003", "LAK": "0.017 0.028 0.003", "HSE06": "0.018 0.030 0.003"}, "isotropic_coupling_MHz": {"r²SCAN": 326, "LAK": 323, "HSE06": 331}, "principal_values_MHz": {"r²SCAN": [306, 308, 365], "LAK": [303, 305, 361], "HSE06": [311, 312, 370]}}, {"nucleus": "¹⁷O of atom 122", "neighbours_(and_how_many_O_each_metal_has)": "In at 2.07 Å (5 O), In at 2.15 Å (6 O), In at 2.33 Å (7 O), In at 2.38 Å (7 O)", "from_the_defect_Å": 3.71, "in_the_perfect_film": "In at 2.00 Å (5 O), In at 2.04 Å (6 O), In at 2.19 Å (6 O)", "moved_from_there_Å": 0.75, "spin_in_s,_p_and_d": {"r²SCAN": "0.003 0.045 0.000", "LAK": "0.003 0.047 0.000", "HSE06": "0.003 0.045 0.000"}, "isotropic_coupling_MHz": {"r²SCAN": -27.0, "LAK": -28.3, "HSE06": -26.0}, "principal_values_MHz": {"r²SCAN": [-18.0, -18.1, -44.8], "LAK": [-19.5, -19.7, -45.5], "HSE06": [-17.0, -17.1, -44.0]}}, {"nucleus": "¹¹⁵In of atom 36", "neighbours": "O at 2.05, 2.13, 2.18, 2.25, 2.25 and 2.31 Å; nearest metal In at 2.94 Å", "from_the_defect_Å": 6.07, "in_the_perfect_film": "O at 2.13, 2.13, 2.16, 2.19, 2.25 and 2.43 Å; nearest metal In at 2.98 Å", "moved_from_there_Å": 0.23, "spin_in_s,_p_and_d": {"r²SCAN": "0.003 0.001 0.000", "LAK": "0.003 0.001 0.000", "HSE06": "0.003 0.001 0.000"}, "isotropic_coupling_MHz": {"r²SCAN": 93.8, "LAK": 76.2, "HSE06": 78.9}, "principal_values_MHz": {"r²SCAN": [92.6, 92.9, 95.8], "LAK": [74.9, 75.2, 78.5], "HSE06": [77.8, 78.0, 80.9]}}], "ESR_pattern's_standard_deviation_mT": {"whole": {"r²SCAN": 345.1, "LAK": 343.8, "HSE06": 360.1}, "without_the_nucleus_that_adds_most": {"r²SCAN": 115.0, "LAK": 111.0, "HSE06": 117.5}}, "run_times": ["r²SCAN single point with spin, and hyperfine couplings, in VASP (180 atoms): 1,441 s on 16 vCPUs (Intel Xeon).", "LAK single point with spin, and hyperfine couplings, in VASP (180 atoms): 2,459 s on 16 vCPUs (Intel Xeon).", "HSE06 single point with spin, and hyperfine couplings, in VASP (180 atoms): 4,573 s on 32 vCPUs (AMD EPYC)."]}